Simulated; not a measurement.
{"formula": "K3CePu3Se8", "space_group": "R-3m", "property": "magnetic ground state among collinear orders", "method": {"name": "r²SCAN+rVV10", "program": "dft", "known_error": "On compounds of Ce, Yb and the actinides in our tests, it told rightly whether a magnet has a net moment or is an antiferromagnet in 29 of 41, and gave moments to 30 of 43 that have no magnetic order."}, "notes": ["The moments are spins alone, and a site's is that within a sphere whose radius is about 0.4 of its atom's shortest bond.", "A label such as Se1 counts that element's sites, in the structure's order.", "The values with spin–orbit coupling rest on a further run, with no atom moved and the spins started along c. All the others leave it out. A small change in an actinide's spin doesn't show that the coupling matters little.", "The polarisation is averaged over about 0.1 eV.", "r²SCAN leaves the 4f electron of trivalent Ce at the Fermi level, which can make an insulator a metal. A partly filled 4f shell has several states in r²SCAN, and a calculation can end in one that is up to 0.1 eV per atom above the lowest.", "A partly filled 5f shell has several states in r²SCAN, and a calculation can end in one that is up to 0.1 eV per atom above the lowest, with another gap and another ranking of the magnetic orders.", "The moments on plutonium are the spins alone, without the orbital moment, which opposes the spin and is usually as large or larger. The real moments on plutonium, and their order, may be quite different, or they may vanish. With five 5f electrons plutonium's real moment is about 1 μB at most, and with six it is zero, so a larger spin here doesn't mean a larger real moment.", "r²SCAN+rVV10 can give a metal moments that are too large, or that the real one lacks, and can choose the wrong order.", "The moment on Ce is the spin alone, without the orbital moment, which opposes the spin and is usually larger."], "caution": "Some of these results are doubtful; see the notes after them.", "structure": {"cell": {"a": 8.509, "c": 22.708}, "sites": [["K", "9d", 0.5, 0, 0.5], ["Ce", "3a", 0, 0, 0], ["Pu", "9e", 0.5, 0, 0], ["Se", "6c", 0, 0, 0.2634], ["Se", "18h", 0.1659, 0.8341, 0.5982]], "relaxed_in": "r²SCAN+rVV10", "starting_structure": "a calculated one from the Alexandria database"}, "values": {"magnetic_order": "ferromagnetic", "kind_of_order_is_decided_in_this_method": false, "net_moment_μB_per_formula_unit": 15.0, "magnetisation_T": 0.37, "site_moments_μB": {"Ce": 0.68, "Pu": 4.7, "Se1": -0.09, "Se2": -0.07}, "spin_polarisation_at_fermi_level_percent": 100, "whole_band_gap_of_the_insulating_spin_eV": 2.51, "with_spin_orbit": {"sizes_of_spin_moments_μB": {"Ce": 0.65, "Pu": 4.52}, "net_spin_moment_μB_per_formula_unit": 14.56}, "without_it_on_the_same_k_points": {"sizes_of_spin_moments_μB": {"Ce": 0.44, "Pu": 4.77}, "net_spin_moment_μB_per_formula_unit": 15.0}, "list_of_orders": [{"order": "parallel spins", "energy_meV_per_magnetic_atom": 0}, {"order": "spins opposed in none of the Pu–Pu pairs at 4.25 Å, none at 7.37 Å and all of the Ce–Pu pairs at 7.96 Å", "energy_meV_per_magnetic_atom": 3.8}, {"order": "spins opposed in 1/3 of the Pu–Pu pairs at 4.25 Å, 2/3 at 7.37 Å and 1/3 of the Ce–Pu pairs at 7.96 Å (0.5 μB on Ce)", "energy_meV_per_magnetic_atom": 18.1}]}, "ground_state": {"method": "r²SCAN+rVV10", "program": "dft", "energy_above_hull_meV_per_atom": 25}, "notes_on_the_results": {"notes": ["By their coarse meshes of k-points, the list's energies can be several meV off.", "The magnetic order is undecided, since the lowest states are too close to rank with confidence. One of them has opposed spins and no net moment, and the values are for another.", "This is the lowest state found from 12 collinear starts. The list's distances and energies, per Ce or Pu atom, are from rougher runs with fewer k-points, on the structure relaxed from parallel spins. With the full k-points, and relaxed only where that promised a gain, the best other state lies within 0.1 meV per Ce or Pu atom of it. The list leaves out further states, from +19.0 up.", "The ground state's Fermi level lies less than 0.1 eV below a gap of about 0.5 eV, with 1 hole between them for every 15 atoms. It is a half-metal, with its gap in the minority spin. r²SCAN puts the filled 5f levels of plutonium too high and the empty ones too low, which can close a gap, and then makes its magnetic order and spin polarisation unreliable.", "Spin–orbit coupling takes the ground state's density of states at the Fermi level from 0.90 to 1.73 per eV per atom. So large a change may come from a sharp peak, and is then unreliable."]}}